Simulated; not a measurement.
{"formula": "K2CuTe2", "space_group": "C2/m", "property": "band gap", "method": {"name": "HSE06, without phonons or spin–orbit coupling, but for the values that name the coupling", "program": "dft", "known_error": "In our tests HSE06 closed several narrow gaps, of up to 0.3 eV, and an optical one of 0.75 eV. A zero can also be false where the real crystal has a lower symmetry."}, "notes": ["The calculation keeps the crystal's symmetry, so it could miss a gap that needs orbitals or charges to order, or atoms to pair."], "values": {"band_gap_eV": 0.0, "band_gap_with_spin_orbit_eV": 0.0}, "structure": {"cell": {"a": 12.937, "b": 4.24, "c": 12.72, "beta": 109.59}, "sites": [["K", "4i", 0.0783, 0, 0.4037], ["K", "4i", 0.3313, 0, 0.8701], ["Cu", "4i", 0.4007, 0, 0.1959], ["Te", "4i", 0.0618, 0, 0.8879], ["Te", "4i", 0.3317, 0, 0.3534]], "relaxed_in": "r²SCAN+rVV10", "starting_structure": "a calculated one from the Alexandria database"}, "ground_state": {"method": "r²SCAN+rVV10", "program": "dft", "energy_above_hull_meV_per_atom": 45, "band_gap_eV": 0.0, "band_gap_with_spin_orbit_eV": 0.0, "magnetic_order": "none"}, "notes_on_the_results": {"notes": ["When HSE06 is made self-consistent with spin–orbit coupling, there is still no gap."]}, "run_times": {"this_property": ["HSE06 single point with band energies (10 atoms, 54 k-points, bands at 7 k-points): 41 s on 16 vCPUs (Intel Xeon).", "HSE06 single point (10 atoms, 54 k-points): 37 s on 16 vCPUs (Intel Xeon).", "r²SCAN+SOC single point with band energies (10 atoms, 108 k-points, with a search for the band edges over many further k-points): 34 s on 16 vCPUs (Intel Xeon).", "HSE06+SOC single point with band energies (10 atoms, 54 k-points, bands at 2 k-points): 5.7 min on 32 vCPUs (Intel Xeon).", "r²SCAN single point (10 atoms, 36 k-points): 15 s on 4 vCPUs (Intel Xeon).", "r²SCAN single point (10 atoms, 288 k-points): 21 s on 16 vCPUs (Intel Xeon).", "r²SCAN single point with band energies (10 atoms, 144 k-points, bands at 225 k-points): 28 s on 16 vCPUs (Intel Xeon).", "Together these used 3.7 vCPU-hours."]}}